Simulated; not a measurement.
{"material": "amorphous Al₀.₆Si₀.₄O₁.₇ on InAs", "family": "amorphous insulators on silicon, germanium and other cubic channels", "design": {"channel": "InAs", "host": "Al", "guest": "Si", "share": 0.4, "nitrogen": 0}, "what": "one periodic stack of amorphous Al₀.₆Si₀.₄O₁.₇ and InAs(001), with two interfaces", "formula": "Al40In48As40O126Si27", "method": "A stack is periodic, with two abrupt interfaces on InAs(001), and has no native oxide, interlayer, hydrogen or fixed charge. Both of the channel's faces end in In. The insulator has just enough extra anions to take the electrons of the faces' cut bonds. The insulator was melted and quenched between the faces by the learned potential PET-MAD, with every mass set to 25 u, under restraints that keep the channel whole, its back bonds free of anions, the anions apart and the film unpolarised. Then r²SCAN relaxed it for up to about eight steps at one k-point, with the channel's inner planes held, and lined up the two sides by the potentials at their atoms. The insulator's edges are medians over 6 cells of the glass alone, which PET-MAD quenched and r²SCAN relaxed. They are from PBE0 with 1/ε∞ of exact exchange, in one snapshot of PET-MAD's zero-point and 300 K vibrations. The channel's edges are HSE06's at r²SCAN's lattice, with the valence edge raised as spin–orbit coupling raises r²SCAN's. The code is our DFT code, but for the channel's lattice and spin–orbit shift and the glass's ε∞, which are VASP's.", "check_against_measurements": {"summary": "This method failed its check, against internal photoemission from one group on 12 channels and photoemission from seven groups on silicon. Between channels, a change in the insulator's conduction edge over the channel's valence edge was 0.68 eV off (root mean square), where 0.5 was allowed and predicting no change gives 0.70. A change of insulator was 0.69 eV off for electrons, against 0.64, and 0.87 for holes, against 0.92. Without silica, both were about twice as far off as predicting no change. Against internal photoemission, the conduction edges of insulators other than silica lay 0.5 eV too low on silicon, on average, and 0.5 eV too high on germanium. Barriers for holes were 0.7 eV too high on average, and Al₂O₃'s and HfO₂'s on silicon 0.9 to 2.3 eV too high. Nine of the alloy channels weren't compared, SiGe among them. The channel's gap, which the barrier for electrons subtracts, is unchecked, as are the density, the permittivity and the bonds.", "properties": {}}, "caveats": ["The potential feels no long-range field, and it sets where the ions near the interface end up, and so the interface's dipole. Melting eight pairs again in r²SCAN moved their mean barriers by up to 0.7 eV, and the standard errors leave that out.", "A stack has a gap if r²SCAN gives it over 0.3 eV at its one k-point. The others are averaged in, and the mean is unsound if they are the majority.", "By our own rule, a cell is partly crystallised if its cations' strongest Bragg peak is over half a perfect crystal's. Glassy ones have 0.15 to 0.4 of it, and some lie between.", "The hybrid's gaps of these glasses can miss those of real films by about 2 eV either way. Silica's is 9.9 eV against a measured 8.9 (Afanas'ev and Stesmans, 2000)."], "against_photoemission": "This very pair wasn't compared. In the check's Al₂O₃ on InAs, the insulator's conduction edge over the channel's valence edge is 0.26 eV above one group's measured value, and the barrier for holes is 0.80 eV above what follows from that group's gap of the insulator. This design may miss by another amount.", "this_stack": {"electron_barrier_ev": 4.432, "hole_barrier_ev": 3.474, "r2scan_gap_at_one_k_point_ev": 1.28}, "mean_of_all_stacks": {"electron_barrier_ev": 4.294, "hole_barrier_ev": 3.61, "percent_with_a_gap": 100.0}, "partly_crystallised": false, "strongest_bragg_peak_of_the_cations": 0.183, "mean_atom_of_the_channel_faces": {"bonds_to_insulator_anions": 2.375, "bonds_to_insulator_cations": 0.312, "bonds_along_the_face": 0.0, "share_with_under_four_bonds": 0.0}, "largest_force_left_ev_angstrom": 0.086, "quench_ps": 14.1, "structure_from_learned_potential": {"lattice_angstrom": [[12.219, 0.0, 0.0], [0.0, 12.219, 0.0], [0.0, 0.0, 34.098]], "sites_fractional": [["In", 0.9709, 0.981, 0.4457], ["In", 0.2776, 0.2519, 0.4459], ["In", 0.9913, 0.4249, 0.4578], ["In", 0.2633, 0.7745, 0.432], ["In", 0.4955, 0.9974, 0.4515], ["In", 0.7353, 0.2355, 0.4385], ["In", 0.5108, 0.4997, 0.4514], ["In", 0.7431, 0.7348, 0.4357], ["As", 0.1344, 0.3696, 0.4046], ["As", 0.3818, 0.1171, 0.401], ["As", 0.1095, 0.8799, 0.3976], ["As", 0.3813, 0.6197, 0.4041], ["As", 0.6195, 0.3787, 0.4006], ["As", 0.8728, 0.1178, 0.3996], ["As", 0.6169, 0.8766, 0.4026], ["As", 0.8903, 0.6052, 0.4074], ["In", 0.0025, 0.2512, 0.3584], ["In", 0.2491, 0.002, 0.3571], ["In", 0.9906, 0.7393, 0.3577], ["In", 0.2498, 0.5025, 0.3586], ["In", 0.4979, 0.25, 0.3575], ["In", 0.7442, 0.9945, 0.3566], ["In", 0.4986, 0.7483, 0.3574], ["In", 0.7542, 0.5003, 0.3592], ["As", 0.125, 0.125, 0.3135], ["As", 0.375, 0.375, 0.3135], ["As", 0.125, 0.625, 0.3135], ["As", 0.375, 0.875, 0.3135], ["As", 0.625, 0.125, 0.3135], ["As", 0.875, 0.375, 0.3135], ["As", 0.625, 0.625, 0.3135], ["As", 0.875, 0.875, 0.3135], ["In", 0.0, 0.0, 0.2688], ["In", 0.25, 0.25, 0.2688], ["In", 0.0, 0.5, 0.2688], ["In", 0.25, 0.75, 0.2688], ["In", 0.5, 0.0, 0.2688], ["In", 0.75, 0.25, 0.2688], ["In", 0.5, 0.5, 0.2688], ["In", 0.75, 0.75, 0.2688], ["As", 0.125, 0.375, 0.224], ["As", 0.375, 0.125, 0.224], ["As", 0.125, 0.875, 0.224], ["As", 0.375, 0.625, 0.224], ["As", 0.625, 0.375, 0.224], ["As", 0.875, 0.125, 0.224], ["As", 0.625, 0.875, 0.224], ["As", 0.875, 0.625, 0.224], ["In", 0.0, 0.25, 0.1792], ["In", 0.25, 0.0, 0.1792], ["In", 0.0, 0.75, 0.1792], ["In", 0.25, 0.5, 0.1792], ["In", 0.5, 0.25, 0.1792], ["In", 0.75, 0.0, 0.1792], ["In", 0.5, 0.75, 0.1792], ["In", 0.75, 0.5, 0.1792], ["As", 0.125, 0.125, 0.1344], ["As", 0.375, 0.375, 0.1344], ["As", 0.125, 0.625, 0.1344], ["As", 0.375, 0.875, 0.1344], ["As", 0.625, 0.125, 0.1344], ["As", 0.875, 0.375, 0.1344], ["As", 0.625, 0.625, 0.1344], ["As", 0.875, 0.875, 0.1344], ["In", 0.9874, 0.0134, 0.0919], ["In", 0.2481, 0.2558, 0.0892], ["In", 0.9933, 0.5026, 0.0912], ["In", 0.2388, 0.7684, 0.0897], ["In", 0.4982, 0.9994, 0.0888], ["In", 0.7496, 0.2536, 0.0888], ["In", 0.5027, 0.4963, 0.0905], ["In", 0.7445, 0.7556, 0.0915], ["As", 0.1098, 0.3746, 0.0445], ["As", 0.3873, 0.1427, 0.0452], ["As", 0.1163, 0.9044, 0.0479], ["As", 0.3702, 0.6324, 0.051], ["As", 0.6513, 0.401, 0.0467], ["As", 0.8735, 0.1292, 0.0413], ["As", 0.6215, 0.869, 0.0433], ["As", 0.8766, 0.6397, 0.0478], ["In", 0.0073, 0.239, 0.9927], ["In", 0.2478, 0.0303, 0.0045], ["In", 0.9866, 0.7834, 0.0057], ["In", 0.2066, 0.5452, 0.0152], ["In", 0.5134, 0.2861, 0.0071], ["In", 0.742, 0.0003, 0.9979], ["In", 0.5214, 0.7038, 0.0039], ["In", 0.7624, 0.5534, 0.9914], ["O", 0.026, 0.381, 0.6713], ["O", 0.3389, 0.7351, 0.6262], ["O", 0.7421, 0.7569, 0.8215], ["Al", 0.356, 0.2922, 0.7023], ["O", 0.195, 0.0957, 0.7619], ["O", 0.5061, 0.2253, 0.6987], ["Si", 0.3872, 0.3632, 0.513], ["O", 0.616, 0.6446, 0.4708], ["O", 0.3782, 0.3251, 0.6471], ["O", 0.3382, 0.2906, 0.7548], ["O", 0.1959, 0.7927, 0.4918], ["O", 0.8242, 0.0167, 0.6944], ["O", 0.8744, 0.0862, 0.583], ["Al", 0.6187, 0.2995, 0.7205], ["O", 0.1698, 0.1918, 0.8889], ["Al", 0.3765, 0.5725, 0.7242], ["O", 0.1423, 0.144, 0.9683], ["O", 0.8338, 0.2239, 0.8301], ["O", 0.6323, 0.6971, 0.7514], ["O", 0.9689, 0.6033, 0.6696], ["Si", 0.8717, 0.8074, 0.5095], ["O", 0.3507, 0.2266, 0.5045], ["O", 0.8531, 0.8344, 0.8886], ["Si", 0.6915, 0.2288, 0.9431], ["O", 0.6616, 0.8607, 0.6845], ["O", 0.2467, 0.7474, 0.9179], ["Si", 0.5543, 0.6334, 0.786], ["O", 0.6077, 0.6096, 0.549], ["O", 0.8725, 0.8058, 0.6803], ["Si", 0.8329, 0.7402, 0.8531], ["O", 0.5319, 0.9448, 0.8156], ["O", 0.349, 0.8334, 0.549], ["O", 0.7671, 0.2122, 0.502], ["Si", 0.6638, 0.1301, 0.5134], ["O", 0.8501, 0.8695, 0.4681], ["O", 0.6076, 0.3659, 0.7634], ["Al", 0.4851, 0.8334, 0.8405], ["O", 0.5604, 0.8341, 0.8845], ["Si", 0.6374, 0.6957, 0.515], ["Al", 0.4876, 0.8894, 0.5488], ["O", 0.6839, 0.1985, 0.8979], ["O", 0.6815, 0.8692, 0.9486], ["O", 0.9781, 0.2824, 0.5987], ["Al", 0.0933, 0.874, 0.7141], ["O", 0.5046, 0.4491, 0.5132], ["O", 0.4627, 0.5664, 0.7638], ["Si", 0.5605, 0.87, 0.9286], ["O", 0.4456, 0.0012, 0.518], ["Al", 0.2753, 0.742, 0.5812], ["O", 0.6587, 0.1371, 0.9756], ["Al", 0.7441, 0.4831, 0.8614], ["Si", 0.7878, 0.8893, 0.7014], ["Al", 0.5716, 0.4701, 0.9352], ["O", 0.5025, 0.9285, 0.5979], ["Al", 0.3391, 0.8313, 0.9495], ["O", 0.3116, 0.9334, 0.9124], ["Si", 0.2541, 0.8472, 0.8809], ["Al", 0.0201, 0.2376, 0.6685], ["O", 0.8679, 0.3937, 0.8749], ["O", 0.5788, 0.1982, 0.5406], ["Al", 0.8901, 0.3655, 0.9259], ["O", 0.861, 0.491, 0.9468], ["O", 0.8911, 0.8776, 0.5497], ["O", 0.4525, 0.6744, 0.6947], ["Si", 0.5417, 0.1509, 0.6602], ["Al", 0.8503, 0.3087, 0.6197], ["O", 0.9851, 0.7403, 0.5048], ["O", 0.0811, 0.7921, 0.6738], ["O", 0.1149, 0.653, 0.7924], ["Al", 0.3319, 0.3804, 0.7963], ["O", 0.7276, 0.9067, 0.6067], ["Al", 0.9157, 0.5121, 0.7617], ["Si", 0.9405, 0.4765, 0.6774], ["O", 0.2444, 0.3273, 0.9412], ["O", 0.4428, 0.0872, 0.8654], ["O", 0.2345, 0.4754, 0.7879], ["O", 0.7004, 0.0168, 0.5329], ["O", 0.4573, 0.3977, 0.8191], ["O", 0.1369, 0.1873, 0.4733], ["O", 0.0538, 0.5484, 0.9177], ["O", 0.67, 0.3658, 0.8392], ["Si", 0.1098, 0.7205, 0.5176], ["O", 0.0188, 0.7379, 0.9184], ["Al", 0.1364, 0.66, 0.9358], ["Si", 0.605, 0.4769, 0.5451], ["Si", 0.5818, 0.4109, 0.8061], ["O", 0.8386, 0.6177, 0.8731], ["O", 0.0867, 0.1752, 0.5491], ["O", 0.4593, 0.5511, 0.6327], ["O", 0.1324, 0.8843, 0.8699], ["O", 0.6161, 0.4005, 0.6797], ["O", 0.8355, 0.6899, 0.9542], ["Al", 0.0069, 0.8477, 0.5829], ["Al", 0.1453, 0.0076, 0.6401], ["Si", 0.1631, 0.1231, 0.7178], ["O", 0.1437, 0.9973, 0.6945], ["O", 0.8191, 0.2668, 0.9518], ["O", 0.4327, 0.4572, 0.9232], ["Al", 0.2942, 0.9009, 0.5069], ["O", 0.4158, 0.1054, 0.79], ["O", 0.0338, 0.0096, 0.5], ["O", 0.0528, 0.9713, 0.6015], ["Si", 0.9683, 0.7339, 0.6592], ["O", 0.8705, 0.2103, 0.6599], ["O", 0.5065, 0.9849, 0.94], ["Al", 0.6037, 0.7178, 0.6953], ["Al", 0.1311, 0.4268, 0.9222], ["O", 0.0361, 0.2884, 0.8353], ["O", 0.4019, 0.3672, 0.4614], ["O", 0.8843, 0.9027, 0.9746], ["O", 0.0368, 0.8479, 0.7572], ["O", 0.5977, 0.5692, 0.9749], ["Al", 0.7903, 0.9815, 0.571], ["O", 0.7355, 0.2188, 0.7189], ["O", 0.836, 0.4398, 0.6455], ["O", 0.5107, 0.7142, 0.8172], ["Si", 0.3379, 0.4244, 0.9523], ["Al", 0.2989, 0.1715, 0.7825], ["Al", 0.9178, 0.6084, 0.9216], ["Si", 0.2202, 0.1953, 0.9329], ["Si", 0.4415, 0.6753, 0.6451], ["O", 0.4748, 0.7783, 0.9508], ["O", 0.9569, 0.769, 0.8344], ["Si", 0.5028, 0.0708, 0.8228], ["O", 0.833, 0.373, 0.4583], ["O", 0.2818, 0.4483, 0.5101], ["O", 0.7168, 0.4391, 0.5245], ["O", 0.1142, 0.6708, 0.9868], ["Al", 0.6128, 0.877, 0.6314], ["O", 0.3806, 0.3976, 0.9954], ["O", 0.5832, 0.4138, 0.5852], ["O", 0.2575, 0.1869, 0.6933], ["O", 0.026, 0.3346, 0.9397], ["Al", 0.0056, 0.7358, 0.7852], ["Si", 0.778, 0.1388, 0.6854], ["O", 0.3896, 0.339, 0.5609], ["O", 0.7588, 0.2824, 0.5845], ["Al", 0.6993, 0.2196, 0.8475], ["O", 0.2535, 0.2659, 0.8215], ["O", 0.5345, 0.2207, 0.6185], ["Al", 0.0057, 0.121, 0.5922], ["O", 0.8831, 0.6564, 0.77], ["O", 0.2361, 0.5186, 0.951], ["O", 0.6158, 0.1128, 0.4684], ["O", 0.0877, 0.1428, 0.6361], ["Al", 0.4757, 0.4331, 0.6592], ["Al", 0.7613, 0.743, 0.7709], ["Si", 0.1613, 0.5595, 0.7631], ["O", 0.5739, 0.8073, 0.5228], ["O", 0.3039, 0.8766, 0.9939], ["O", 0.6039, 0.3318, 0.9537], ["O", 0.2646, 0.952, 0.6243], ["O", 0.6954, 0.621, 0.6809], ["Al", 0.0473, 0.3239, 0.5565], ["O", 0.1395, 0.4261, 0.5655], ["O", 0.5525, 0.7489, 0.6406], ["O", 0.047, 0.1823, 0.7138], ["Al", 0.4098, 0.0475, 0.9106], ["O", 0.6335, 0.5397, 0.8086], ["O", 0.8851, 0.4298, 0.8024], ["O", 0.272, 0.608, 0.5648], ["Al", 0.3901, 0.0066, 0.6178], ["O", 0.2384, 0.0355, 0.5197], ["O", 0.3354, 0.1367, 0.9402], ["O", 0.6089, 0.1488, 0.8199], ["O", 0.3633, 0.1246, 0.5858], ["O", 0.7876, 0.8624, 0.7469], ["O", 0.4617, 0.049, 0.6588], ["Al", 0.7304, 0.4892, 0.6798], ["O", 0.6688, 0.1146, 0.6588], ["O", 0.7701, 0.7224, 0.5127], ["O", 0.1758, 0.4044, 0.8748], ["Al", 0.395, 0.2617, 0.6021], ["Al", 0.8139, 0.8238, 0.94], ["O", 0.6628, 0.5058, 0.9005], ["O", 0.9588, 0.7471, 0.6128], ["O", 0.3973, 0.4407, 0.7033], ["Al", 0.8156, 0.3477, 0.5104], ["Si", 0.2085, 0.5145, 0.5413], ["O", 0.1243, 0.5899, 0.5128], ["O", 0.2406, 0.6086, 0.7288], ["O", 0.3403, 0.8227, 0.8484], ["Al", 0.0092, 0.825, 0.8789], ["O", 0.3594, 0.8907, 0.461], ["O", 0.1286, 0.7762, 0.562], ["Si", 0.121, 0.1044, 0.5089], ["Si", 0.9101, 0.3285, 0.8325], ["O", 0.959, 0.3678, 0.5188], ["Al", 0.6214, 0.2758, 0.5814], ["Al", 0.3648, 0.1134, 0.5341], ["O", 0.8502, 0.4736, 0.7151], ["Si", 0.1579, 0.2883, 0.8544], ["O", 0.0488, 0.5056, 0.7446]]}, "structure_after_r2scan": {"lattice_angstrom": [[12.219, 0.0, 0.0], [0.0, 12.219, 0.0], [0.0, 0.0, 34.098]], "sites_fractional": [["In", 0.9734, 0.9766, 0.4461], ["In", 0.2772, 0.2446, 0.4466], ["In", 0.9905, 0.4231, 0.4605], ["In", 0.2632, 0.7669, 0.4314], ["In", 0.496, 0.9903, 0.4528], ["In", 0.7398, 0.2342, 0.4397], ["In", 0.5135, 0.4908, 0.4519], ["In", 0.7456, 0.7299, 0.4364], ["As", 0.134, 0.3681, 0.4067], ["As", 0.3839, 0.1117, 0.4017], ["As", 0.1111, 0.8768, 0.3978], ["As", 0.3835, 0.6131, 0.4045], ["As", 0.6233, 0.3746, 0.4006], ["As", 0.8751, 0.115, 0.4004], ["As", 0.619, 0.8721, 0.4037], ["As", 0.8927, 0.601, 0.4081], ["In", 0.0029, 0.2507, 0.3594], ["In", 0.2488, 0.0011, 0.3575], ["In", 0.9894, 0.7379, 0.3581], ["In", 0.248, 0.5001, 0.3591], ["In", 0.497, 0.248, 0.3583], ["In", 0.7439, 0.9938, 0.3574], ["In", 0.4981, 0.7471, 0.358], ["In", 0.7549, 0.5006, 0.3594], ["As", 0.125, 0.125, 0.3135], ["As", 0.375, 0.375, 0.3135], ["As", 0.125, 0.625, 0.3135], ["As", 0.375, 0.875, 0.3135], ["As", 0.625, 0.125, 0.3135], ["As", 0.875, 0.375, 0.3135], ["As", 0.625, 0.625, 0.3135], ["As", 0.875, 0.875, 0.3135], ["In", 0.0, 0.0, 0.2688], ["In", 0.25, 0.25, 0.2688], ["In", 0.0, 0.5, 0.2688], ["In", 0.25, 0.75, 0.2688], ["In", 0.5, 0.0, 0.2688], ["In", 0.75, 0.25, 0.2688], ["In", 0.5, 0.5, 0.2688], ["In", 0.75, 0.75, 0.2688], ["As", 0.125, 0.375, 0.224], ["As", 0.375, 0.125, 0.224], ["As", 0.125, 0.875, 0.224], ["As", 0.375, 0.625, 0.224], ["As", 0.625, 0.375, 0.224], ["As", 0.875, 0.125, 0.224], ["As", 0.625, 0.875, 0.224], ["As", 0.875, 0.625, 0.224], ["In", 0.0, 0.25, 0.1792], ["In", 0.25, 0.0, 0.1792], ["In", 0.0, 0.75, 0.1792], ["In", 0.25, 0.5, 0.1792], ["In", 0.5, 0.25, 0.1792], ["In", 0.75, 0.0, 0.1792], ["In", 0.5, 0.75, 0.1792], ["In", 0.75, 0.5, 0.1792], ["As", 0.125, 0.125, 0.1344], ["As", 0.375, 0.375, 0.1344], ["As", 0.125, 0.625, 0.1344], ["As", 0.375, 0.875, 0.1344], ["As", 0.625, 0.125, 0.1344], ["As", 0.875, 0.375, 0.1344], ["As", 0.625, 0.625, 0.1344], ["As", 0.875, 0.875, 0.1344], ["In", 0.9896, 0.0105, 0.091], ["In", 0.2497, 0.2537, 0.0883], ["In", 0.9949, 0.5004, 0.0901], ["In", 0.2422, 0.7648, 0.0889], ["In", 0.4998, 0.9972, 0.0881], ["In", 0.751, 0.2523, 0.0881], ["In", 0.5046, 0.494, 0.0898], ["In", 0.7469, 0.7535, 0.0905], ["As", 0.1097, 0.3703, 0.0431], ["As", 0.3891, 0.1392, 0.044], ["As", 0.1194, 0.9, 0.0471], ["As", 0.3721, 0.6284, 0.0496], ["As", 0.6546, 0.4006, 0.0456], ["As", 0.874, 0.1253, 0.0405], ["As", 0.621, 0.8639, 0.0419], ["As", 0.8788, 0.637, 0.0463], ["In", 0.0086, 0.2319, 0.9914], ["In", 0.2523, 0.0234, 0.003], ["In", 0.9922, 0.7786, 0.0037], ["In", 0.2094, 0.5394, 0.0135], ["In", 0.5193, 0.2798, 0.0065], ["In", 0.7456, 0.9916, 0.9969], ["In", 0.5238, 0.6969, 0.0019], ["In", 0.7665, 0.5495, 0.9889], ["O", 0.0344, 0.3711, 0.6704], ["O", 0.3407, 0.7198, 0.6258], ["O", 0.7452, 0.7428, 0.8194], ["Al", 0.3634, 0.2789, 0.7015], ["O", 0.2019, 0.0838, 0.761], ["O", 0.5146, 0.213, 0.6978], ["Si", 0.3909, 0.3527, 0.5129], ["O", 0.6182, 0.6365, 0.4702], ["O", 0.3854, 0.3112, 0.6464], ["O", 0.3417, 0.2808, 0.7537], ["O", 0.1945, 0.7786, 0.4913], ["O", 0.8294, 0.0037, 0.6934], ["O", 0.8778, 0.076, 0.5854], ["Al", 0.6269, 0.2863, 0.7199], ["O", 0.1741, 0.1816, 0.8881], ["Al", 0.3835, 0.5575, 0.7239], ["O", 0.1446, 0.1369, 0.9673], ["O", 0.8414, 0.2092, 0.8309], ["O", 0.638, 0.6806, 0.7503], ["O", 0.9751, 0.5915, 0.6683], ["Si", 0.8744, 0.7992, 0.5095], ["O", 0.3474, 0.2167, 0.5054], ["O", 0.855, 0.8235, 0.8863], ["Si", 0.6976, 0.221, 0.9429], ["O", 0.6657, 0.8473, 0.6834], ["O", 0.2495, 0.7382, 0.9153], ["Si", 0.5606, 0.6188, 0.7853], ["O", 0.6096, 0.604, 0.5491], ["O", 0.8766, 0.7925, 0.6794], ["Si", 0.8365, 0.7283, 0.8509], ["O", 0.5307, 0.9313, 0.8126], ["O", 0.3497, 0.8223, 0.5482], ["O", 0.7733, 0.2021, 0.502], ["Si", 0.6695, 0.1207, 0.5129], ["O", 0.8556, 0.8611, 0.468], ["O", 0.6149, 0.3526, 0.7627], ["Al", 0.4862, 0.8203, 0.8382], ["O", 0.5602, 0.8239, 0.8823], ["Si", 0.6382, 0.6883, 0.5142], ["Al", 0.4879, 0.8796, 0.5476], ["O", 0.6914, 0.1875, 0.898], ["O", 0.6824, 0.8582, 0.9468], ["O", 0.987, 0.2696, 0.5998], ["Al", 0.0976, 0.8611, 0.7125], ["O", 0.5044, 0.4448, 0.514], ["O", 0.4695, 0.5498, 0.7635], ["Si", 0.5623, 0.8613, 0.9263], ["O", 0.4492, 0.9938, 0.5181], ["Al", 0.2793, 0.7289, 0.5804], ["O", 0.6634, 0.1308, 0.9757], ["Al", 0.7486, 0.472, 0.8598], ["Si", 0.7917, 0.8763, 0.7002], ["Al", 0.5762, 0.4615, 0.9338], ["O", 0.505, 0.9139, 0.597], ["Al", 0.34, 0.8224, 0.9469], ["O", 0.3151, 0.9233, 0.9093], ["Si", 0.2562, 0.8371, 0.8781], ["Al", 0.0286, 0.2278, 0.667], ["O", 0.8734, 0.3834, 0.8737], ["O", 0.5867, 0.1911, 0.5402], ["Al", 0.8954, 0.3575, 0.9248], ["O", 0.8679, 0.4827, 0.946], ["O", 0.8947, 0.8689, 0.5497], ["O", 0.4573, 0.6603, 0.6942], ["Si", 0.5517, 0.1411, 0.6588], ["Al", 0.8572, 0.2956, 0.6183], ["O", 0.9848, 0.7264, 0.5058], ["O", 0.0853, 0.7811, 0.6718], ["O", 0.122, 0.6415, 0.7926], ["Al", 0.3387, 0.3678, 0.7959], ["O", 0.7298, 0.8959, 0.606], ["Al", 0.923, 0.4974, 0.7607], ["Si", 0.9468, 0.4647, 0.6756], ["O", 0.2499, 0.3173, 0.9407], ["O", 0.4429, 0.0759, 0.8624], ["O", 0.2417, 0.4644, 0.79], ["O", 0.7071, 0.008, 0.5326], ["O", 0.4645, 0.3808, 0.8188], ["O", 0.1372, 0.171, 0.4723], ["O", 0.0587, 0.5394, 0.9161], ["O", 0.6763, 0.3514, 0.8386], ["Si", 0.1101, 0.7063, 0.5179], ["O", 0.0216, 0.7298, 0.9164], ["Al", 0.1393, 0.6522, 0.9335], ["Si", 0.6067, 0.4712, 0.545], ["Si", 0.5884, 0.3962, 0.8055], ["O", 0.8434, 0.6058, 0.871], ["O", 0.0905, 0.1636, 0.549], ["O", 0.4641, 0.5379, 0.6321], ["O", 0.1342, 0.8752, 0.8678], ["O", 0.6242, 0.3869, 0.6788], ["O", 0.8379, 0.6812, 0.9516], ["Al", 0.0105, 0.8361, 0.5823], ["Al", 0.1517, 0.9949, 0.6396], ["Si", 0.1702, 0.1109, 0.7168], ["O", 0.1481, 0.9851, 0.6938], ["O", 0.8255, 0.259, 0.9515], ["O", 0.4375, 0.4463, 0.9225], ["Al", 0.2902, 0.8875, 0.5066], ["O", 0.4269, 0.1007, 0.7871], ["O", 0.0346, 0.9967, 0.5013], ["O", 0.0594, 0.9589, 0.6006], ["Si", 0.9721, 0.7221, 0.6577], ["O", 0.8775, 0.2003, 0.6594], ["O", 0.5104, 0.9776, 0.9372], ["Al", 0.6083, 0.7043, 0.6943], ["Al", 0.1365, 0.4183, 0.9209], ["O", 0.0423, 0.2775, 0.8343], ["O", 0.4103, 0.3531, 0.4621], ["O", 0.8855, 0.8944, 0.9727], ["O", 0.0425, 0.8331, 0.7555], ["O", 0.6005, 0.5626, 0.9731], ["Al", 0.7944, 0.972, 0.5713], ["O", 0.7432, 0.2044, 0.7191], ["O", 0.8421, 0.4267, 0.6442], ["O", 0.5149, 0.6999, 0.816], ["Si", 0.3423, 0.4149, 0.9517], ["Al", 0.3053, 0.1605, 0.7813], ["Al", 0.9222, 0.5995, 0.9195], ["Si", 0.2238, 0.1861, 0.9321], ["Si", 0.4447, 0.6617, 0.6446], ["O", 0.4761, 0.7716, 0.9491], ["O", 0.9604, 0.7573, 0.8324], ["Si", 0.5079, 0.0584, 0.8207], ["O", 0.8355, 0.3676, 0.4618], ["O", 0.284, 0.4364, 0.5086], ["O", 0.7166, 0.4331, 0.5234], ["O", 0.1187, 0.6656, 0.9846], ["Al", 0.6154, 0.8633, 0.6303], ["O", 0.3849, 0.3896, 0.995], ["O", 0.5898, 0.406, 0.5853], ["O", 0.2667, 0.172, 0.6925], ["O", 0.0314, 0.3267, 0.9386], ["Al", 0.012, 0.7221, 0.7839], ["Si", 0.7865, 0.1271, 0.6849], ["O", 0.3956, 0.3302, 0.5608], ["O", 0.7711, 0.2821, 0.5796], ["Al", 0.706, 0.206, 0.8475], ["O", 0.2599, 0.253, 0.8207], ["O", 0.5448, 0.2125, 0.6173], ["Al", 0.0115, 0.1073, 0.5922], ["O", 0.8895, 0.6419, 0.7688], ["O", 0.2406, 0.5092, 0.95], ["O", 0.6199, 0.1049, 0.4683], ["O", 0.0946, 0.1294, 0.6356], ["Al", 0.4828, 0.42, 0.6583], ["Al", 0.7672, 0.728, 0.7692], ["Si", 0.169, 0.5464, 0.7641], ["O", 0.5729, 0.7995, 0.5206], ["O", 0.304, 0.8698, 0.9909], ["O", 0.6108, 0.3245, 0.9531], ["O", 0.2721, 0.941, 0.6248], ["O", 0.7002, 0.6079, 0.6796], ["Al", 0.0537, 0.3119, 0.5572], ["O", 0.1479, 0.4126, 0.5659], ["O", 0.5552, 0.7358, 0.6399], ["O", 0.0556, 0.1729, 0.7124], ["Al", 0.4119, 0.0377, 0.9081], ["O", 0.6398, 0.5254, 0.8085], ["O", 0.8892, 0.4148, 0.8009], ["O", 0.2779, 0.5966, 0.5627], ["Al", 0.3968, 0.9957, 0.6175], ["O", 0.2389, 0.0228, 0.5203], ["O", 0.3375, 0.1241, 0.9391], ["O", 0.6185, 0.1299, 0.8206], ["O", 0.3694, 0.1141, 0.5856], ["O", 0.7914, 0.8485, 0.7457], ["O", 0.4743, 0.0374, 0.6572], ["Al", 0.7372, 0.4771, 0.6787], ["O", 0.6794, 0.1087, 0.6569], ["O", 0.7705, 0.7171, 0.5124], ["O", 0.1823, 0.3931, 0.8739], ["Al", 0.4042, 0.2506, 0.6012], ["Al", 0.8152, 0.8152, 0.9378], ["O", 0.6693, 0.4942, 0.8994], ["O", 0.9599, 0.7351, 0.6115], ["O", 0.406, 0.4272, 0.7024], ["Al", 0.8177, 0.3373, 0.5149], ["Si", 0.2127, 0.5018, 0.5406], ["O", 0.1235, 0.5751, 0.5133], ["O", 0.2483, 0.5932, 0.7295], ["O", 0.3414, 0.8117, 0.8453], ["Al", 0.0108, 0.8163, 0.8766], ["O", 0.3568, 0.8839, 0.461], ["O", 0.1315, 0.7624, 0.562], ["Si", 0.1224, 0.0917, 0.509], ["Si", 0.9154, 0.3158, 0.8318], ["O", 0.9623, 0.3587, 0.5213], ["Al", 0.6312, 0.2696, 0.58], ["Al", 0.3635, 0.1017, 0.534], ["O", 0.8575, 0.4619, 0.7137], ["Si", 0.1641, 0.2775, 0.8533], ["O", 0.0575, 0.491, 0.7456]]}, "definitions": "The barrier for holes is the channel's valence edge less the insulator's, and that for electrons is the insulator's conduction edge less the channel's. By our own rule, the glass's valence edge passes over one filled level for every 20 anions, which in oxides usually puts it 0.2 to 0.7 eV under the highest, and with nitrogen can put it further. Its conduction edge passes over up to as many empty levels that are spread over fewer than ten atoms.", "run_times": ["r²SCAN and HSE06 on the channel's crystal in our DFT code (8 atoms): 52 s on 16 vCPUs (AMD EPYC).", "melt, quench and vibrations of the glass with PET-MAD, 6 runs (116 atoms): 2,317 to 2,415 s each on 4 vCPUs (AMD EPYC).", "r²SCAN relaxation of the glass in our DFT code, 6 runs (116 atoms): 118 to 211 s each on 16 vCPUs (AMD EPYC, Intel Xeon).", "levels of the glass in our DFT code, once with HSE06 and twice with dielectric-dependent PBE0, 6 runs (116 atoms): 167 to 314 s each on 16 vCPUs (AMD EPYC, Intel Xeon).", "melt and quench of the insulator on the channel with PET-MAD, 10 runs (281 atoms): 688 to 1,924 s each on 16 vCPUs (AMD EPYC, Intel Xeon).", "r²SCAN relaxation of the stack in our DFT code, 10 runs (281 atoms): 250 to 526 s each on 16 vCPUs (AMD EPYC, Intel Xeon)."]}